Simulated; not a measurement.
{"formula": "TaNb2Se2S4", "space_group": "P3m1", "property": "Bader charges", "method": {"name": "r²SCAN+rVV10, with Bader's analysis of the density", "program": "our DFT code", "known_error": "In our tests on over 100 crystals, our DFT code's and VASP's mean charges of an element differed by 0.01 e in the median, and by about 0.3 e at most, in perchlorates, where our DFT code's match a calculation with all the electrons."}, "notes": ["A Bader charge is not an oxidation state: in a salt it's usually smaller, and in an alloy it also counts how the atoms share the space.", "Our own script averages the atoms' charges, and gives any maximum of the density on a bond between two like atoms of a non-metal or metalloid to those atoms.", "Electrons between the atoms, as in an electride, count as an atom's unless the density has a maximum there.", "The values leave out spin–orbit coupling.", "The remaining notes are on the crystal's structure and ground state.", "r²SCAN+rVV10 can give a metal moments that are too large, or that the real one lacks, and can choose the wrong order."], "caution": "The crystal's structure or ground state is in some doubt; see the notes after the results.", "values": {"mean_charges_e": {"Ta": 1.62, "Nb": 1.75, "Se": -0.79, "S": -0.88}, "mean_basin_volumes_Å3": {"Ta": 13.6, "Nb": 12.8, "Se": 26.8, "S": 24.5}}, "structure": {"cell": {"a": 3.38, "c": 19.284}, "sites": [["Ta", "1a", 0, 0, 0], ["Nb", "1a", 0, 0, 0.3542], ["Nb", "1b", "1/3", "2/3", 0.6712], ["Se", "1b", "1/3", "2/3", 0.0876], ["Se", "1b", "1/3", "2/3", 0.9124], ["S", "1a", 0, 0, 0.5911], ["S", "1a", 0, 0, 0.7516], ["S", "1b", "1/3", "2/3", 0.274], ["S", "1b", "1/3", "2/3", 0.4344]], "relaxed_in": "r²SCAN+rVV10", "starting_structure": "a calculated one from the Alexandria database"}, "ground_state": {"method": "r²SCAN+rVV10", "program": "our DFT code", "energy_above_hull_meV_per_atom": 41, "magnetic_order": "ferromagnetic", "kind_of_order_is_decided_in_this_method": false}, "notes_on_the_results": {"notes": ["The remaining notes are on the crystal's structure and ground state.", "The magnetic order is undecided, since the lowest states are too close to rank with confidence."]}, "run_times": {"this_property": ["Our DFT code, r²SCAN+rVV10 single point with Bader charges (9 atoms, 450 k-points, spin-polarised): 47 s on 16 vCPUs (AMD EPYC)."]}}